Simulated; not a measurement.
{"series": "Ions by the loss of Br from GaBrIₙ, in the gas", "what_changes": "the number of I ligands, n", "about": "These values are gathered from the members' own records, and the series may have further members that aren't given here. A pair of members is compared in the methods that have both. The methods disagree on it if two put it in opposite orders, each by more than any stated margin, and it's otherwise too close to tell if one is within that margin. Signs are counted likewise. A percentage is null where the mean size is within the margin. Agreement between methods doesn't show that they're right.", "quantities": [{"quantity": "the threshold at 0 K of dissociative attachment, with the electron on what is lost, in eV", "methods_and_checks": ["A threshold is the least energy that an electron has to bring for the parts at rest, with no barrier or resonance calculated, and a negative one means that the step gives out energy. Single points in PySCF, in a triple-zeta basis with diffuse functions (quadruple zeta for CCSD(T)), on ωB97X-D3(BJ) structures, with a shared spin–orbit shift and, unless the value is vertical, zero-point energy. A member may never have been made. Each ion has the lowest form that any start reached. Other isomers weren't searched for, and may lie lower. Thresholds of attachment aren't checked against measurements."], "members": [{"member": "e⁻ + GaBr → Ga + Br⁻", "ωB97M-V": 0.85, "PBE0-D3(BJ)": 0.91, "r²SCAN-D4": 0.92, "B2GP-PLYP-D3(BJ)": 0.95, "CCSD(T)": 0.85}, {"member": "e⁻ + GaBrI → GaI + Br⁻", "ωB97M-V": -1.68, "PBE0-D3(BJ)": -1.49, "r²SCAN-D4": -1.42, "B2GP-PLYP-D3(BJ)": -1.56, "CCSD(T)": -1.67}], "agreement": {"margin": 0.05, "all methods": {"on_each_member's_sign": {"agree": 2, "disagree": 0}, "on_each_pair's_order": {"agree": 1, "disagree": 0}}, "PBE0-D3(BJ) against ωB97M-V": {"on_each_member's_sign": {"agree": 2, "disagree": 0}, "on_each_pair's_order": {"agree": 1, "disagree": 0}, "mean_difference": 0.125, "mean_absolute_difference_as_percent_of_the_mean_size": 9.9, "mean_absolute_difference_in_changes_between_members_as_percent_of_their_mean_size": 5.1}, "r²SCAN-D4 against ωB97M-V": {"on_each_member's_sign": {"agree": 2, "disagree": 0}, "on_each_pair's_order": {"agree": 1, "disagree": 0}, "mean_difference": 0.165, "mean_absolute_difference_as_percent_of_the_mean_size": 13.0, "mean_absolute_difference_in_changes_between_members_as_percent_of_their_mean_size": 7.5}, "B2GP-PLYP-D3(BJ) against ωB97M-V": {"on_each_member's_sign": {"agree": 2, "disagree": 0}, "on_each_pair's_order": {"agree": 1, "disagree": 0}, "mean_difference": 0.11, "mean_absolute_difference_as_percent_of_the_mean_size": 8.7, "mean_absolute_difference_in_changes_between_members_as_percent_of_their_mean_size": 0.8}, "CCSD(T) against ωB97M-V": {"on_each_member's_sign": {"agree": 2, "disagree": 0}, "on_each_pair's_order": {"agree": 1, "disagree": 0}, "mean_difference": 0.005, "mean_absolute_difference_as_percent_of_the_mean_size": 0.4, "mean_absolute_difference_in_changes_between_members_as_percent_of_their_mean_size": 0.4}}}, {"quantity": "the threshold at 0 K of dissociative ionisation, in eV", "methods_and_checks": ["A threshold is the least energy that an electron has to bring for the parts at rest, with no barrier or resonance calculated, and a negative one means that the step gives out energy. Single points in PySCF, in a triple-zeta basis with diffuse functions (quadruple zeta for CCSD(T)), on ωB97X-D3(BJ) structures, with a shared spin–orbit shift and, unless the value is vertical, zero-point energy. A member may never have been made. Each ion has the lowest form that any start reached. Other isomers weren't searched for, and may lie lower. The check that follows covers only the members that are marked as within it. On 16 measured thresholds of dissociative ionisation (of halomethanes, three hydrides and three carbonyls), ωB97M-V is off by a mean of 0.25 eV (2.1%), which passes the limit of 3% that was set beforehand, as do its trends."], "members": [{"member": "e⁻ + GaBr → Ga⁺ + Br + 2 e⁻", "ωB97M-V": 9.99, "PBE0-D3(BJ)": 10.21, "r²SCAN-D4": 10.41, "B2GP-PLYP-D3(BJ)": 10.13, "CCSD(T)": 10.09}, {"member": "e⁻ + GaBrI → GaI⁺ + Br + 2 e⁻", "ωB97M-V": 10.63, "PBE0-D3(BJ)": 10.8, "r²SCAN-D4": 10.96, "B2GP-PLYP-D3(BJ)": 10.69, "CCSD(T)": 10.69}], "agreement": {"margin": 0.05, "all methods": {"on_each_member's_sign": {"agree": 2, "disagree": 0}, "on_each_pair's_order": {"agree": 1, "disagree": 0}}, "PBE0-D3(BJ) against ωB97M-V": {"on_each_member's_sign": {"agree": 2, "disagree": 0}, "on_each_pair's_order": {"agree": 1, "disagree": 0}, "mean_difference": 0.195, "mean_absolute_difference_as_percent_of_the_mean_size": 1.9, "mean_absolute_difference_in_changes_between_members_as_percent_of_their_mean_size": 7.8}, "r²SCAN-D4 against ωB97M-V": {"on_each_member's_sign": {"agree": 2, "disagree": 0}, "on_each_pair's_order": {"agree": 1, "disagree": 0}, "mean_difference": 0.375, "mean_absolute_difference_as_percent_of_the_mean_size": 3.6, "mean_absolute_difference_in_changes_between_members_as_percent_of_their_mean_size": 14.1}, "B2GP-PLYP-D3(BJ) against ωB97M-V": {"on_each_member's_sign": {"agree": 2, "disagree": 0}, "on_each_pair's_order": {"agree": 1, "disagree": 0}, "mean_difference": 0.1, "mean_absolute_difference_as_percent_of_the_mean_size": 1.0, "mean_absolute_difference_in_changes_between_members_as_percent_of_their_mean_size": 12.5}, "CCSD(T) against ωB97M-V": {"on_each_member's_sign": {"agree": 2, "disagree": 0}, "on_each_pair's_order": {"agree": 1, "disagree": 0}, "mean_difference": 0.08, "mean_absolute_difference_as_percent_of_the_mean_size": 0.8, "mean_absolute_difference_in_changes_between_members_as_percent_of_their_mean_size": 6.3}}}, {"quantity": "the threshold at 0 K of dissociative attachment, with the electron on what remains, in eV", "methods_and_checks": ["A threshold is the least energy that an electron has to bring for the parts at rest, with no barrier or resonance calculated, and a negative one means that the step gives out energy. Single points in PySCF, in a triple-zeta basis with diffuse functions (quadruple zeta for CCSD(T)), on ωB97X-D3(BJ) structures, with a shared spin–orbit shift and, unless the value is vertical, zero-point energy. A member may never have been made. Each ion has the lowest form that any start reached. Other isomers weren't searched for, and may lie lower. Thresholds of attachment aren't checked against measurements."], "members": [{"member": "e⁻ + GaBr → Ga⁻ + Br", "note": "One determinant may give only part of the spin–orbit lowering of the free Ga⁻, so thresholds that produce it may be too high.", "ωB97M-V": 3.9, "PBE0-D3(BJ)": 3.84, "r²SCAN-D4": 3.83, "B2GP-PLYP-D3(BJ)": 4.01, "CCSD(T)": 3.86}, {"member": "e⁻ + GaBrI → GaI⁻ + Br", "ωB97M-V": 1.06, "PBE0-D3(BJ)": 1.22, "r²SCAN-D4": 1.3, "B2GP-PLYP-D3(BJ)": 1.22, "CCSD(T)": 1.09}], "agreement": {"margin": 0.05, "all methods": {"on_each_member's_sign": {"agree": 2, "disagree": 0}, "on_each_pair's_order": {"agree": 1, "disagree": 0}}, "PBE0-D3(BJ) against ωB97M-V": {"on_each_member's_sign": {"agree": 2, "disagree": 0}, "on_each_pair's_order": {"agree": 1, "disagree": 0}, "mean_difference": 0.05, "mean_absolute_difference_as_percent_of_the_mean_size": 4.4, "mean_absolute_difference_in_changes_between_members_as_percent_of_their_mean_size": 7.7}, "r²SCAN-D4 against ωB97M-V": {"on_each_member's_sign": {"agree": 2, "disagree": 0}, "on_each_pair's_order": {"agree": 1, "disagree": 0}, "mean_difference": 0.085, "mean_absolute_difference_as_percent_of_the_mean_size": 6.2, "mean_absolute_difference_in_changes_between_members_as_percent_of_their_mean_size": 10.9}, "B2GP-PLYP-D3(BJ) against ωB97M-V": {"on_each_member's_sign": {"agree": 2, "disagree": 0}, "on_each_pair's_order": {"agree": 1, "disagree": 0}, "mean_difference": 0.135, "mean_absolute_difference_as_percent_of_the_mean_size": 5.4, "mean_absolute_difference_in_changes_between_members_as_percent_of_their_mean_size": 1.8}, "CCSD(T) against ωB97M-V": {"on_each_member's_sign": {"agree": 2, "disagree": 0}, "on_each_pair's_order": {"agree": 1, "disagree": 0}, "mean_difference": -0.005, "mean_absolute_difference_as_percent_of_the_mean_size": 1.4, "mean_absolute_difference_in_changes_between_members_as_percent_of_their_mean_size": 2.5}}}]}